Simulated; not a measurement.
{"formula": "Cs2USCl5", "space_group": "I4mm", "property": "refractive index and optical absorption", "method": {"name": "r²SCAN+U by independent particles, moved to HSE06's gap, without excitons, local fields, phonons or spin–orbit coupling", "program": "dft", "known_error": "We have no test on magnets, and in our tests on 54 other crystals with direct gaps over 1.2 eV, it missed the refractive index measured below the gap by 3% on average."}, "notes": ["In a magnet one shift for all transitions is crude, and those within an ion's own shell, which colour many such crystals, are missing. With uranium, spin–orbit coupling could lower the edge by anything from almost nothing to about 1.2 eV, and no value from this spectrum is corrected for that. If p, d or f levels of uranium form a band edge, spin–orbit coupling mixes them, which can brighten a weak or forbidden transition, though not one that parity forbids. r²SCAN+U misplaces the f levels of uranium, so the transitions from or to them are unreliable.", "Spin–orbit coupling, which is left out, splits a partly filled f shell, and may change the gap and this spectrum markedly.", "The onsets share the error of HSE06's gap. We have no test on such magnets, and in our tests on four magnetic dioxides of actinides HSE06 missed the measured gap by 0.3 eV on average.", "The remaining notes are on the crystal's structure and ground state.", "The ground state's moments on uranium are the spins alone, without the orbital moments that spin–orbit coupling brings. The real moments on uranium, and their order, may be quite different, or they may vanish.", "In our tests on UO₂, CeO₂ and CeF₃, the gap in r²SCAN+U was about 1 to 3 eV too narrow (against the measured gaps in Chen and Kaltsoyannis, J. Phys. Chem. C 126, 11426, 2022; Lukens et al., Chemical Science, 2023; and Itoh et al., Journal of Luminescence, 2009).", "With spin–orbit coupling a gap in r²SCAN+U is usually too narrow, so it needn't be nearer the real one than the gap without.", "r²SCAN+U can choose the wrong magnetic order, or give one to a crystal that really has none."], "values": {"refractive_index_at_long_wavelengths": 1.81, "electronic_permittivity": 3.27, "refractive_index_at_589_nm": 1.87, "refractive_index_at_589_nm_by_polarisation": {"across c": 1.8, "along c": 1.99}, "birefringence_at_long_wavelengths": 0.143, "birefringence_at_589_nm": 0.189, "abbe_number": 16, "onset_of_direct_absorption_at_1_per_μm_eV": 3.18, "onset_above_band_gap_eV": 0.13, "onset_of_direct_absorption_at_10_per_μm_eV": 3.75, "direct_absorption_at_589_nm_per_μm": 0, "efficiency_of_an_ideal_solar_cell_0.5_μm_thick_by_direct_absorption_percent": 2.8}, "structure": {"cell": {"a": 7.521, "c": 10.758}, "sites": [["Cs", "4b", 0, 0.5, 0], ["U", "2a", 0, 0, 0.2414], ["S", "2a", 0, 0, 0.0189], ["Cl", "2a", 0, 0, 0.4835], ["Cl", "8c", 0.2447, 0.2447, 0.2514]], "relaxed_in": "r²SCAN+U (U = 1 eV on uranium)", "starting_structure": "a calculated one from the Alexandria database"}, "ground_state": {"method": "r²SCAN+U", "program": "dft", "energy_above_hull_meV_per_atom": 61, "magnetic_order": "antiferromagnetic"}, "notes_on_the_results": {"notes": ["Every transition is moved up by 1.09 eV, which makes the least direct gap 3.12 eV, as in HSE06. The band gap in HSE06 is 3.05 eV, and without phonons nothing is absorbed between the two.", "The transition across r²SCAN+U's least direct gap is forbidden or nearly so: its Kane energy 2|p|²/m is under 0.01 eV. No transition at that point up to 3.0 eV higher has a mean Kane energy of 1 eV.", "The polarisations' onsets lie close together: their spread, from where one reaches 1 per μm to where all do, is 0.08 eV.", "Up to 10 eV, the mean ε₂, smoothed by 0.1 eV, has 5 peaks, of which the lowest in energy and the most prominent are 2.2 at 3.8 eV, 1.1 at 5.2 eV, 4.4 at 6.3 eV and 2.7 at 8.2 eV.", "Sunlight (AM1.5G) offers 1.6 mA/cm² above the band gap of 3.05 eV, of which a film 500 nm thick on a mirror, with no reflection at its front, absorbs 1.1 by direct transitions. With only the radiative loss of a perfect absorber with that gap, a film's efficiency would be 2.8%.", "The remaining notes are on the crystal's structure and ground state.", "The spins lie 7.5 Å or more apart and hardly couple, so they would be paramagnetic at all but the lowest temperatures."]}, "run_times": {"this_property": ["HSE06 single point with band energies (18 atoms, 18 k-points, bands at 4 k-points, spin-polarised): 10 min on 16 vCPUs (Intel Xeon).", "HSE06 single point with band energies (18 atoms, 18 k-points, bands at 4 k-points, spin-polarised): 6.0 min on 32 vCPUs (Intel Xeon).", "PBEsol+U single point, 2 runs (18 atoms, 4 k-points, spin-polarised): 19 to 20 s each on 4 vCPUs (Intel Xeon).", "PBEsol+U search for the lowest filling of the orbitals (18 atoms, 4 k-points, spin-polarised, light settings): 82 s on 4 vCPUs (Intel Xeon).", "r²SCAN+U single point with independent-particle optics, 2 runs (18 atoms, 64 k-points, spin-polarised): 51 s (1 k-point for the optics, 60 empty bands) and 11 min (128 empty bands, k·p interpolation between the k-points) on 16 vCPUs.", "Together these used 9.3 vCPU-hours."]}}